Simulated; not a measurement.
{"formula": "La2SiO4(CN2)", "space_group": "P-1", "property": "Seebeck coefficient against doping and temperature", "of": {"carriers": "holes"}, "method": {"name": "Boltzmann equation at a constant relaxation time, on HSE06's bands with spin–orbit coupling, as our own script fitted them to its levels and r²SCAN's", "program": "The DFT code and BoltzTraP2 26.3.1", "known_error": "In our only tests with gaps over 1 eV in r²SCAN, on three oxides and TiCoSb, whose gaps reach 2.2 eV, it fell short of all 14 measured coefficients, typically by a third."}, "notes": ["BoltzTraP2 interpolated the bands from 431 k-points that symmetry leaves distinct, and misses further points near the edges by about 1 meV.", "Each mass is that of one parabolic band with as many holes and the same conductivity or Seebeck coefficient.", "While one sign of carrier conducts, the coefficient depends on how the relaxation time changes with energy, and not on its length. The second set of values has scattering in proportion to the density of states, which in doped crystals missed measurements by more, nearly always falling short, and sometimes had the wrong sign.", "The highest power factor is sought among the dopings of 10¹⁷ to 10²¹ per cm³ that give the coefficient the carriers' own sign, and leave the Fermi level within 0.5 eV of the gap.", "Doping only moves the Fermi level in the static crystal's bands, which is crude at 10²¹ per cm³. Phonon drag and polarons are left out, and whether the crystal can be so doped or so heated isn't calculated.", "The remaining notes are on the crystal's structure and ground state.", "The gap in r²SCAN is typically 20 to 30% too narrow, by our tests."], "caution": "Some of these results are doubtful; see the notes after them.", "values": {"net_doping_per_cm3": [1e+18, 1e+19, 1e+20, 1e+21], "seebeck_coefficient_microvolt_per_K": {"300 K": [629, 431, 235, 63], "600 K": [698, 499, 302, 115], "900 K": [741, 543, 345, 155]}, "seebeck_coefficient_with_scattering_by_density_of_states_microvolt_per_K": {"300 K": [595, 398, 206, 44], "600 K": [666, 468, 270, 82], "900 K": [703, 505, 307, 112]}, "seebeck_coefficient_by_axis_microvolt_per_K": {"best conducting": {"300 K": [631, 433, 237, 67], "600 K": [699, 501, 303, 114], "900 K": [738, 540, 342, 149]}, "second": {"300 K": [625, 426, 228, 38], "600 K": [687, 488, 291, 114], "900 K": [748, 549, 353, 178]}, "third": {"300 K": [610, 413, 218, 49], "600 K": [709, 511, 316, 164], "900 K": [784, 586, 390, 212]}}, "conductivity_over_relaxation_time_1e18_per_ohm_m_s": {"300 K": [0.019, 0.19, 1.9, 17], "600 K": [0.017, 0.17, 1.7, 15], "900 K": [0.015, 0.15, 1.5, 13]}, "conductivity_over_relaxation_time_by_axis_1e18_per_ohm_m_s": {"best conducting": {"300 K": [0.048, 0.48, 4.7, 43], "600 K": [0.043, 0.43, 4.2, 38], "900 K": [0.037, 0.37, 3.6, 32]}, "second": {"300 K": [0.0086, 0.086, 0.85, 6.2], "600 K": [0.007, 0.07, 0.69, 5.4], "900 K": [0.0059, 0.059, 0.59, 5.1]}, "third": {"300 K": [0.0017, 0.017, 0.16, 1.1], "600 K": [0.0014, 0.014, 0.14, 1.2], "900 K": [0.0014, 0.014, 0.14, 1.4]}}, "fermi_level_below_the_valence_band_top_eV": {"300 K": [-0.13, -0.07, 0.0, 0.12], "600 K": [-0.31, -0.19, -0.06, 0.1], "900 K": [-0.51, -0.33, -0.15, 0.07]}, "conductivity_mass_in_electron_masses": {"300 K": [1.5, 1.5, 1.5, 1.7], "600 K": [1.6, 1.6, 1.7, 1.9], "900 K": [1.9, 1.9, 1.9, 2.2]}, "seebeck_mass_in_electron_masses": {"300 K": [2.9, 2.9, 2.8, 2.1], "600 K": [2.4, 2.4, 2.4, 2.1], "900 K": [2.3, 2.3, 2.3, 2.1]}, "highest_power_factor_over_relaxation_time_1e10_W_per_m_K2_s": {"300 K": 12, "600 K": 22, "900 K": 32}, "doping_at_that_power_factor_per_cm3": {"300 K": 2e+20, "600 K": 5e+20, "900 K": 8e+20}, "seebeck_coefficient_at_that_power_factor_microvolt_per_K": {"300 K": 166, "600 K": 174, "900 K": 173}, "gap_of_these_bands_eV": 5.19}, "structure": {"cell": {"a": 6.55, "b": 6.817, "c": 6.833, "alpha": 86.99, "beta": 73.47, "gamma": 74.4}, "sites": [["La", "2i", 0.0471, 0.1785, 0.2148], ["La", "2i", 0.4376, 0.2658, 0.6721], ["Si", "2i", 0.4545, 0.7999, 0.8133], ["C", "2i", 0.0618, 0.6799, 0.3047], ["O", "2i", 0.2251, 0.9816, 0.8882], ["O", "2i", 0.3687, 0.1101, 0.3669], ["O", "2i", 0.3856, 0.6348, 0.697], ["O", "2i", 0.4158, 0.2734, 0.0182], ["N", "2i", 0.0228, 0.4325, 0.7601], ["N", "2i", 0.1382, 0.7988, 0.373]], "relaxed_in": "r²SCAN", "starting_structure": "a calculated one from the Open Quantum Materials Database"}, "ground_state": {"method": "r²SCAN", "program": "dft", "energy_above_hull_meV_per_atom": 0, "magnetic_order": "none"}, "notes_on_the_results": {"notes": ["The bands are r²SCAN's, corrected by a fit to HSE06's own levels at 62 k-points. Near the edges the fit misses a point that is left out of it by about 21 meV, on average.", "The bands have a gap of 5.19 eV, against a gap of 4.11 eV in r²SCAN with spin–orbit coupling. HSE06 places f bands only roughly, so these results would be unreliable if the narrow f bands of La lay near a band edge, which this calculation doesn't tell.", "Within 0.3 eV of their top, the valence bands have maxima at the zone-boundary point k = (0.5, 0.5, 0.5) (one valley), at the zone-boundary point k = (0.5, 0.5, 0.5) (one valley, 0.21 eV lower) and at the zone-boundary point k = (0.5, 0, 0.5) (one valley, 0.24 eV lower). Here k is in the reciprocal axes of the conventional cell. Near the conduction band's bottom the fit misses one of HSE06's own levels by 31 meV. Valleys with a barrier of under 15 meV between them count as one.", "The values without an axis are for grains of all orientations side by side. In so low a symmetry the axes are the conductivity's principal ones, which are found anew at each doping and temperature. It can conduct under 5% as well along the third as it does at best, so the coefficient there is of little use."]}, "run_times": {"this_property": ["r²SCAN+SOC single point with band energies, 8 runs (20 atoms, 36 k-points): from 17 s (bands at 8 k-points) to 56 s (bands at 49 k-points) on 16 vCPUs, summing to 4.6 min.", "Gaussian-process model of a hybrid's correction to the bands, 5 runs: 2 to 4 s each on 4 vCPUs, summing to 14 s.", "HSE06+SOC single point with band energies, 4 runs (20 atoms, 12 k-points, light settings): from 79 s to 3.9 min (both of those: bands at 12 k-points) on 16 vCPUs, summing to 9.0 min.", "BoltzTraP2, band interpolation and Boltzmann transport (20 atoms, 12 bands, 431 irreducible k-points): 6 s on 4 vCPUs (Intel Xeon).", "BoltzTraP2, band interpolation and search for valleys (20 atoms, 12 bands, 431 irreducible k-points): 4 s on 4 vCPUs (Intel Xeon).", "Together these used 3.7 vCPU-hours."]}}